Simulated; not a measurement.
{"formula": "C12H12CuN4O4", "space_group": "C2/c", "property": "effective masses", "method": {"name": "r²SCAN+rVV10 without spin–orbit coupling or phonons, as the bare bands' conductivity masses, averaged over each edge's carriers at 300 K", "program": "The DFT code and BoltzTraP2 26.3.1"}, "notes": ["A carrier's mass is the harmonic mean over directions.", "The distance to the next band is the least at one k-point, among the states within 0.1 eV of the edge.", "A density-of-states mass is that of one band with both spins which would hold as many carriers.", "The moments are held in their order, which a real crystal may have lost at 300 K. Another order, even of nearly the same energy, can halve or double a heavy mass.", "Values are capped at 50 mₑ. A heavier mass is only rough, and the interpolation's noise can make it far too light.", "Coordinates of k are in the reciprocal axes of the conventional cell.", "The remaining notes are on the crystal's structure and ground state.", "r²SCAN binds monovalent Cu in oxides too weakly against divalent Cu and the metal, by about 0.1 eV for each Cu atom in our test against measurement. So it makes Cu₂O unstable against CuO and Cu, though the real one is stable.", "Without a U, the gap in r²SCAN+rVV10 of a compound with moments on an open d shell can be several times too narrow.", "r²SCAN+rVV10 can choose the wrong magnetic order, or give one to a crystal that really has none."], "caution": "Some of these results are doubtful; see the notes after them.", "values": {"electron_mass_mₑ": 19, "electron_masses_by_direction_mₑ": {"at 4° from c": 8.1, "at 4° from the normal to the bc plane": 50, "along b": "over 50"}, "electron_density_of_states_mass_mₑ": 6.5, "effective_density_of_conduction_states_at_300_K_per_cm3": 4.2e+20, "conduction_bottom_at": "Γ", "distance_to_the_next_conduction_band_of_its_spin_eV": 0.0, "distance_to_the_conduction_bottom_of_the_other_spin_eV": 1.32, "hole_mass_mₑ": 4.2, "hole_masses_by_direction_mₑ": {"along c": 1.4, "normal to the bc plane": "over 50", "along b": "over 50"}, "hole_density_of_states_mass_mₑ": 4.9, "effective_density_of_valence_states_at_300_K_per_cm3": 2.7e+20, "valence_top_at": "zone-boundary point k = (1, 0, 0)", "distance_to_the_next_valence_band_of_its_spin_eV": 0.06, "distance_to_the_valence_top_of_the_other_spin_eV": 0.12}, "structure": {"cell": {"a": 13.55, "b": 10.87, "c": 8.394, "beta": 93.74}, "sites": [["Cu", "4e", 0, 0.1727, 0.25], ["C", "8f", 0.0492, 0.3481, 0.0086], ["C", "8f", 0.0473, 0.0245, 0.5479], ["C", "8f", 0.1048, 0.4209, 0.9146], ["C", "8f", 0.1829, 0.311, 0.1901], ["C", "8f", 0.2041, 0.441, 0.9635], ["C", "8f", 0.2432, 0.3871, 0.1012], ["O", "8f", 0.0807, 0.0377, 0.1661], ["O", "8f", 0.0848, 0.1221, 0.502], ["N", "8f", 0.0862, 0.2939, 0.1442], ["N", "8f", 0.2208, 0.2553, 0.3234], ["H", "8f", 0.0282, 0.3303, 0.5225], ["H", "8f", 0.072, 0.4625, 0.8066], ["H", "8f", 0.1821, 0.1907, 0.3798], ["H", "8f", 0.1803, 0.0996, 0.8564], ["H", "8f", 0.2074, 0.2306, 0.6424], ["H", "8f", 0.251, 0.4963, 0.8925]], "relaxed_in": "r²SCAN+rVV10", "starting_structure": "a measured one from the Crystallography Open Database"}, "ground_state": {"method": "r²SCAN+rVV10", "program": "dft", "energy_above_hull_meV_per_atom": 189, "magnetic_order": "ferromagnetic", "kind_of_order_is_decided_in_this_method": false}, "notes_on_the_results": {"notes": ["Electrons, whose edge lies at Γ: 8.11 mₑ at 4° from c, 49.5 at 4° from the normal to the bc plane and 75 along b, with a harmonic mean of 19.1. Their density-of-states mass, that of one band with both spins which would hold as many carriers as all their valleys do, is 6.55 mₑ. At the edge's own wavevector, the next band of its spin lies 0.11 eV higher. Among the states within 0.1 eV of the edge, that vertical distance falls to zero. The other spin's edge lies about 1.32 eV higher.", "Holes, whose edge lies at the zone-boundary point k = (1, 0, 0): 1.42 mₑ along c, 110 normal to the bc plane and 170 along b, with a harmonic mean of 4.17. Their density-of-states mass, that of one band with both spins which would hold as many carriers as all their valleys do, is 4.91 mₑ. At the edge's own wavevector, the next band of its spin lies 0.38 eV lower. Among the states within 0.1 eV of the edge, that vertical distance falls to about 0.06 eV. The other spin's edge lies about 0.12 eV lower.", "HSE06 puts the valence top at Γ, so the holes' masses may differ from these.", "The gap of these bands, 1.48 eV, is well under HSE06's, 3.09, but HSE06 can overstate the gaps of such compounds, so either may be the nearer.", "The remaining notes are on the crystal's structure and ground state.", "Its volume ends 6% smaller than in the measured structure from which it began. The calculation leaves out thermal and zero-point expansion.", "The magnetic order is undecided, since the lowest states are too close to rank with confidence."], "on_the_method": {"known_error": "We have no test on magnets or on bands as narrow as its electrons' and holes', whose masses depend strongly on the functional, and whose real carriers often hop as small polarons."}}, "run_times": {"this_property": ["r²SCAN+rVV10 single point with band energies, 5 runs (66 atoms, 72 k-points, spin-polarised): from 52 s (bands at 30 k-points) to 4.0 min (bands at 320 k-points) on 16 vCPUs (AMD EPYC), summing to 12 min.", "BoltzTraP2, band interpolation and Boltzmann transport (66 atoms, 12 bands, 249 irreducible k-points): 3 s on 4 vCPUs (AMD EPYC).", "Together these used 3.3 vCPU-hours."]}}